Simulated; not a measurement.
{"formula": "Cu2InAlTe4", "space_group": "I-4", "property": "point defect", "of": {"defect": "In on Al's site"}, "method": {"name": "HSE06 supercell at one k-point, with the atoms held where r²SCAN+rVV10 left them after a search in PBEsol, and corrected for its size", "program": "VASP 6.6.1, with our DFT code for the band gap and the permittivities, and pydefect 0.10.1 for the correction", "known_error": "This sort of defect wasn't checked systematically, but donors' levels deeper than 0.1 eV were 0.3 eV from measured ones on average, and anion vacancies' 0.5 eV."}, "notes": ["Charges from +2 to −2 were calculated, in a supercell of 48 atoms whose images lie 11.4 Å apart. There, at one mean-value k-point, away from Γ, VASP relaxed twelve defect structures with PBEsol, and then, with r²SCAN+rVV10, the best at each charge that the defect held. A relaxation stops, often at its first step in the second functional, once it is predicted to gain under 4 meV more in the first or 8 meV in the second, and that gain is counted. One that runs out of steps may have up to 50 meV left. The size correction (after Kumagai and Oba) uses a static permittivity of 11.6 to 11.9 by axis.", "An electron that might trap itself beside it wasn't sought. Only the nearest neighbours are listed, so longer bonds may be left out.", "The remaining notes are on the crystal's structure and ground state.", "r²SCAN+rVV10 puts Cu's and Ag's filled d levels too high, so such a compound's gap is typically 0.6 to 1.1 eV too narrow, and can close.", "With spin–orbit coupling a gap in r²SCAN+rVV10 is usually too narrow, so it needn't be nearer the real one than the gap without."], "structure": {"cell": {"a": 6.106, "c": 12.182}, "sites": [["Cu", "2a", 0, 0, 0], ["Cu", "2c", 0, 0.5, 0.25], ["In", "2b", 0, 0, 0.5], ["Al", "2d", 0, 0.5, 0.75], ["Te", "8g", 0.2286, 0.2372, 0.1303]], "relaxed_in": "r²SCAN+rVV10", "starting_structure": "a calculated one, made by putting other elements into a structure from the Materials Project or the Crystallography Open Database and relaxing it with the learned potential PET-OMat"}, "values": {"host_band_gap_eV": 1.55, "stable_charges": [0], "transition_levels": []}, "ground_state": {"method": "r²SCAN+rVV10", "program": "our DFT code", "energy_above_hull_meV_per_atom": 2, "magnetic_order": "none"}, "notes_on_the_results": {"notes": ["VASP then ran HSE06 on one of the defect's structures and on the perfect cell, with the atoms held. Those are the states that were stable in r²SCAN or might become so, and the hybrid hasn't tested any other charge. The valence-band top is the perfect cell's highest level, moved by r²SCAN's step from its k-point to the true top, and the gap of 1.5 eV is HSE06's by our DFT code. These values leave out spin–orbit coupling, which narrows the ground state's gap by 0.18 eV.", "The defect is neutral at every Fermi level, with no level found in the gap. No positive state was found to be stable in the gap. No negative state was found to be stable in the gap.", "Counting from the valence-band top, the study from r²SCAN+rVV10's energies, in the same gap, has no level in the gap.", "At a charge of 0, it has 4 Te at 2.79 Å, where Al had 4 Te at 2.64 Å."]}, "run_times": {"this_property": ["Our DFT code, r²SCAN single point, 2 runs (8 atoms): 8 s (4×4×4 k-mesh) and 15 s (200 k-points) on 4 vCPUs (AMD EPYC).", "Our DFT code, r²SCAN single point with band energies, 3 runs (8 atoms): from 12 s (4×4×4 k-mesh, bands at 23 k-points) to 22 s (4×4×4 k-mesh, bands at 62 k-points) on 4 vCPUs (AMD EPYC), summing to 46 s.", "Our DFT code, HSE06 single point with band energies (8 atoms, 75 k-points, bands at 2 k-points): 67 s on 16 vCPUs (AMD EPYC).", "Our DFT code, r²SCAN DFPT Γ-point phonons, permittivity and Born charges with their ground state (8 atoms, 5×5×5 k-mesh, 7×7×7 k-mesh for the density and further k-points of its own for the field's response): 89 s on 16 vCPUs (AMD EPYC).", "pydefect, finite-size charge corrections, 11 runs: 2 to 3 s each on 4 vCPUs (Intel Xeon), summing to 23 s.", "Its runs, timed or not, include those on the perfect crystal, and the semilocal search for the defect's structures."]}}